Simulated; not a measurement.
{"formula": "Y3Al5O12", "space_group": "Ia-3d", "property": "the electronic and static permittivities, Born charges and optical vibrations at Γ", "method": {"name": "the dielectric response, starting from the crystal as relaxed in revPBE+D3", "program": "our DFT code", "run_in": "revPBE+D3", "as_run": ["Our DFT code calculated the response to a field and the vibrations at Γ by perturbation theory in revPBE+D3, for the relaxed crystal."], "by_quantity": ["birefringence: revPBE+D3, of the electrons alone, at long wavelengths; in size", "refractive index: revPBE+D3, of the electrons alone, at long wavelengths"], "in_general": "Perturbation theory gives the electronic permittivity and, except in most magnets, the Born charges. Where it can't take the ground state's functional, another stands in. Harmonic vibrations give the ions' part. Against measurements, r²SCAN's electronic permittivity was typically 5% off (HSE06's 2%), at worst 31% high or 66% low, and the top frequency 3%. Across 120 crystals, r²SCAN's static permittivity was typically 4% off below 20, and 21% above. Our DFT code gives the electrons' response and force constants. A repeat uses VASP. Our own scripts take slopes where runs give only forces or Berry phases, impose symmetry and sum rules, find the modes, and apply Gonze and Lee's formulas."}, "notes": ["Our DFT code calculated the response to a field and the vibrations at Γ by perturbation theory in revPBE+D3, for the relaxed crystal."], "structure": {"cell": {"a": 12.026}, "sites": [["Y", "24c", 0.125, 0, 0.25], ["Al", "16a", 0, 0, 0], ["Al", "24d", 0.375, 0, 0.25], ["O", "96h", 0.0306, 0.0514, 0.6489]], "relaxed_in": "revPBE+D3", "starting_structure": "a measured one from the Crystallography Open Database"}, "values": {"electronic_permittivity": 3.61, "static_permittivity": 11.7, "refractive_index": 1.901, "birefringence": 0, "lowest_optical_vibration_at_Γ_in_cm⁻¹": 117, "highest_vibration_at_Γ_without_the_longitudinal_shift_in_cm⁻¹": 852, "highest_vibration_at_Γ_with_the_longitudinal_shift_in_cm⁻¹": 852}, "notes_on_the_results": {"notes": ["Electronic permittivity ε∞, with the ions held: 3.61. Well below the gap and above the vibrations, the mean gives a refractive index of 1.901.", "Born charges in e, as means over directions: Y +3.69, Al1 +3.03 (principal values +2.84, +2.84 and +3.40), Al2 +2.69 (principal values +2.51, +2.51 and +3.04), O −2.10 (principal values −2.28, −2.08 and −1.94).", "Static permittivity, with the ions free and the cell held: 11.7. Of the 8.06 that the ions add to the mean, 1.66 comes from the vibration at 156 cm⁻¹ (kinetic energy 64% Y, 19% O and 17% Al), 1.03 from that at 317 cm⁻¹ (46% Al, 43% O and 11% Y) and 1.01 from that at 428 cm⁻¹ (66% O and 33% Al). The polar vibrations' mean frequency, weighted by what each adds and taken over inverse squares, is 258 cm⁻¹.", "Optical vibrations at Γ, without the longitudinal shift, run from 117 to 852 cm⁻¹, and number 237. The lowest one's kinetic energy is 81% Y and 12% O, and the highest one's 60% O and 40% Al. With the field that a long polar wave brings, the polar vibrations reach 840 cm⁻¹ at most, so the highest frequency is still the 852 of one that isn't polar."]}, "run_times": {"this_calculation": ["Our DFT code, revPBE+D3 DFPT Γ-point phonons, permittivity and Born charges with their ground state (80 atoms, 3×3×3 k-mesh, further k-points of its own for the field's response): 5.3 min on 16 vCPUs (Intel Xeon)."]}}